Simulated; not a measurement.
{"material": "amorphous Ga₀.₉Ta₀.₁O₁.₆ on monolayer MoSe₂", "family": "amorphous insulators on monolayer channels", "design": {"channel": "MoSe2", "host": "Ga", "guest": "Ta", "share": 0.1, "nitrogen": 0}, "what": "one periodic stack of amorphous Ga₀.₉Ta₀.₁O₁.₆ and monolayer MoSe₂, with two interfaces", "formula": "Ga49Mo12Ta5H8O90Se24", "method": "A stack is periodic, with one perfect trigonal prismatic sheet of 12 formula units between the two faces of a film of the insulator. The film was melted and quenched alone by the learned potential PET-MAD, with every mass set to 25 u, and four hydrogens on each face, which extra anions balance (two H₂O in an oxide). Restraints kept it within 21 Å, the anions apart, and each hydrogen on an anion near its face. That potential, with D3's dispersion, laid the sheet on the film and set the stack's height. Then r²SCAN+rVV10 relaxed its atoms for up to about eight steps at Γ, and r²SCAN at one other k-point lined up the sheet and the film's middle by the potentials at their atoms. The insulator's edges are medians over 6 cells of the glass alone, which PET-MAD quenched and r²SCAN relaxed. They are from PBE0 with 1/ε∞ of exact exchange, in one snapshot of PET-MAD's zero-point and 300 K vibrations. The sheet is cut from the 2H crystal, as r²SCAN+rVV10 relaxes that. Its edges are the free sheet's in HSE06, each moved as spin–orbit coupling moves r²SCAN's. The code is our DFT code, but for the crystal, the spin–orbit shifts and the glass's ε∞, which are VASP's.", "check_against_measurements": {"summary": "This method failed its check, against 20 barriers for holes by photoemission on MoS₂ and WS₂ of one or more layers. A change of insulator was 1.31 eV off (root mean square), where 0.5 was allowed and predicting no change gives 1.28. The values were 1.0 eV off, and the worst, one each of TiO₂ and ZnO, 2.5 eV. Three changes of channel on silica were 0.95 eV off, against 0.57. Six conduction edges by internal photoemission were from 0.4 eV too low to 1.4 eV too high. These figures are from before hydrogen was tethered to the anions in the melt. The channel's gap, which the barrier for electrons subtracts, is unchecked, as are the density, the permittivity and the bonds.", "properties": {}}, "caveats": ["The barriers rest on the dipoles of the film's faces, which the potential and the assumed amount of hydrogen set, and the standard errors leave that out. The potential feels no long-range field, and nothing keeps a film unpolarised. So a stack's barriers are for the film's middle, between faces whose own can differ by 2 eV. An insulator that is grown on a sheet may meet it quite differently, and its screening of the sheet's gap isn't included.", "A stack has a gap if r²SCAN gives it over 0.3 eV at its one k-point. The others are averaged in, and the mean is unsound if they are the majority.", "By our own rule, a cell is partly crystallised if its cations' strongest Bragg peak is over half a perfect crystal's. Glassy ones have 0.15 to 0.4 of it, and some lie between.", "The hybrid's gaps of these glasses can miss those of real films by about 2 eV either way. Silica's is 9.9 eV against a measured 8.9 (Afanas'ev and Stesmans, 2000).", "The quick quench leaves defects in some films, such as molecules of water, or silicon with under four anions."], "this_stack": {"electron_barrier_ev": 0.787, "hole_barrier_ev": 2.411, "r2scan_gap_at_one_k_point_ev": 1.947}, "mean_of_all_stacks": {"electron_barrier_ev": 0.039, "hole_barrier_ev": 3.161, "percent_with_a_gap": 100.0}, "partly_crystallised": false, "strongest_bragg_peak_of_the_cations": 0.219, "closest_pair_across_without_hydrogen": {"atoms": "Se–Ga", "angstrom": 2.56}, "hydrogens_on_no_anion": 0, "oxygens_with_two_or_more_hydrogens": 1, "quench_ps": 15.0, "structure_from_learned_potential": {"lattice_angstrom": [[11.46, 0.0, 0.0], [-5.73, 9.924, 0.0], [0.0, 0.0, 26.328]], "sites_fractional": [["Mo", 0.1708, 0.6877, 0.0596], ["Se", 0.8363, 0.3499, 0.9993], ["Se", 0.8392, 0.3504, 0.1256], ["Mo", 0.3382, 0.0178, 0.0617], ["Se", 0.0005, 0.6836, 0.9983], ["Se", 0.0057, 0.6853, 0.1244], ["Mo", 0.1712, 0.1838, 0.0618], ["Se", 0.8368, 0.8498, 0.9996], ["Se", 0.8381, 0.8506, 0.125], ["Mo", 0.3383, 0.5194, 0.0612], ["Se", 0.0043, 0.1834, 0.999], ["Se", 0.0054, 0.1853, 0.1245], ["Mo", 0.5049, 0.8512, 0.0618], ["Se", 0.1706, 0.5175, 0.9978], ["Se", 0.1712, 0.5237, 0.1212], ["Mo", 0.5051, 0.3501, 0.063], ["Se", 0.1713, 0.0174, 0.9989], ["Se", 0.171, 0.0173, 0.1244], ["Mo", 0.6709, 0.6832, 0.0625], ["Se", 0.3394, 0.3509, 0.9992], ["Se", 0.3369, 0.3525, 0.1244], ["Mo", 0.8378, 0.0172, 0.0622], ["Se", 0.506, 0.6844, 0.9989], ["Se", 0.5037, 0.684, 0.1249], ["Mo", 0.6714, 0.1831, 0.0629], ["Se", 0.3404, 0.8536, 0.9978], ["Se", 0.3364, 0.8501, 0.1236], ["Mo", 0.838, 0.5165, 0.0626], ["Se", 0.5063, 0.1853, 0.9997], ["Se", 0.504, 0.1828, 0.1255], ["Mo", 0.0046, 0.8509, 0.0618], ["Se", 0.6714, 0.5151, 0.0008], ["Se", 0.6718, 0.5176, 0.126], ["Mo", 0.004, 0.351, 0.0614], ["Se", 0.6721, 0.0181, 0.9994], ["Se", 0.6714, 0.016, 0.1251], ["O", 0.1661, 0.4273, 0.2151], ["Ga", 0.1762, 0.1385, 0.5282], ["O", 0.7895, 0.2904, 0.6447], ["Ga", 0.9445, 0.7077, 0.6156], ["O", 0.1338, 0.6423, 0.3758], ["Ga", 0.3998, 0.615, 0.671], ["Ga", 0.717, 0.3338, 0.4477], ["O", 0.8135, 0.4715, 0.5287], ["O", 0.1992, 0.4663, 0.7961], ["O", 0.0459, 0.4214, 0.48], ["O", 0.1318, 0.7646, 0.7051], ["Ga", 0.3274, 0.7046, 0.5143], ["Ga", 0.8369, 0.8333, 0.7813], ["O", 0.496, 0.9812, 0.2383], ["O", 0.7001, 0.5035, 0.4379], ["Ga", 0.328, 0.9819, 0.3518], ["Ga", 0.7011, 0.7682, 0.3077], ["O", 0.9205, 0.714, 0.3464], ["O", 0.2849, 0.3767, 0.2946], ["Ta", 0.8071, 0.6175, 0.498], ["O", 0.7748, 0.2055, 0.4665], ["O", 0.7363, 0.8744, 0.7298], ["O", 0.2843, 0.5233, 0.5306], ["O", 0.4187, 0.1368, 0.3094], ["Ga", 0.1053, 0.2937, 0.6765], ["O", 0.3913, 0.8558, 0.3454], ["O", 0.673, 0.9414, 0.4285], ["O", 0.9607, 0.6775, 0.4566], ["O", 0.5475, 0.8019, 0.6522], ["Ga", 0.8654, 0.9027, 0.5387], ["O", 0.7896, 0.5371, 0.6293], ["O", 0.3593, 0.676, 0.2622], ["O", 0.6964, 0.442, 0.3281], ["Ga", 0.0468, 0.4682, 0.7745], ["O", 0.815, 0.0301, 0.5195], ["O", 0.4424, 0.5549, 0.6099], ["O", 0.1427, 0.8707, 0.6116], ["O", 0.0043, 0.4893, 0.7088], ["Ga", 0.132, 0.2765, 0.2505], ["Ga", 0.4769, 0.3811, 0.4979], ["Ga", 0.1172, 0.6161, 0.6657], ["Ga", 0.553, 0.6564, 0.5549], ["O", 0.8655, 0.3694, 0.7919], ["Ga", 0.2072, 0.4118, 0.472], ["O", 0.5103, 0.3408, 0.6321], ["Ga", 0.0631, 0.6993, 0.323], ["O", 0.875, 0.9117, 0.2985], ["O", 0.1277, 0.3084, 0.6093], ["Ga", 0.8591, 0.5096, 0.8266], ["O", 0.6727, 0.634, 0.9073], ["O", 0.0579, 0.6213, 0.8081], ["Ga", 0.6233, 0.9636, 0.5066], ["Ga", 0.1782, 0.5717, 0.2434], ["O", 0.6721, 0.4555, 0.8221], ["O", 0.7926, 0.7881, 0.481], ["Ga", 0.756, 0.5796, 0.3723], ["O", 0.7001, 0.7144, 0.3752], ["Ga", 0.473, 0.8944, 0.619], ["O", 0.9119, 0.7502, 0.5515], ["O", 0.0423, 0.1089, 0.6873], ["O", 0.9111, 0.8337, 0.6535], ["O", 0.5877, 0.6264, 0.2697], ["O", 0.5015, 0.4105, 0.7374], ["Ga", 0.4161, 0.5561, 0.2878], ["Ga", 0.1309, 0.0745, 0.7469], ["O", 0.6489, 0.9011, 0.3016], ["O", 0.272, 0.6229, 0.445], ["O", 0.1573, 0.8892, 0.3226], ["O", 0.6506, 0.6412, 0.6749], ["Ga", 0.5779, 0.3196, 0.7737], ["O", 0.3948, 0.5911, 0.3572], ["O", 0.7207, 0.1209, 0.7293], ["Ga", 0.2884, 0.4148, 0.5817], ["Ga", 0.41, 0.0768, 0.4698], ["Ga", 0.3214, 0.6925, 0.3814], ["Ga", 0.0409, 0.1601, 0.3854], ["O", 0.4331, 0.4866, 0.8293], ["O", 0.8952, 0.7142, 0.7813], ["O", 0.5163, 0.769, 0.5177], ["O", 0.8895, 0.4484, 0.4167], ["O", 0.2559, 0.0279, 0.5162], ["Ga", 0.0111, 0.9178, 0.3411], ["O", 0.4804, 0.1401, 0.7735], ["Ga", 0.2071, 0.86, 0.5466], ["O", 0.7012, 0.3782, 0.7201], ["O", 0.4239, 0.3272, 0.3596], ["Ga", 0.8646, 0.0766, 0.7236], ["O", 0.6072, 0.5442, 0.5262], ["Ga", 0.8638, 0.4242, 0.5921], ["O", 0.2899, 0.6788, 0.6545], ["O", 0.8742, 0.1429, 0.3624], ["Ga", 0.5659, 0.7846, 0.7693], ["Ga", 0.3015, 0.2127, 0.3083], ["Ga", 0.0682, 0.001, 0.6387], ["O", 0.9543, 0.1797, 0.2547], ["O", 0.1655, 0.715, 0.5029], ["O", 0.4518, 0.6248, 0.7391], ["O", 0.3431, 0.8281, 0.5695], ["O", 0.477, 0.9665, 0.4796], ["O", 0.7194, 0.1605, 0.2816], ["O", 0.6141, 0.0216, 0.5789], ["Ta", 0.3531, 0.4252, 0.7651], ["O", 0.0347, 0.0256, 0.5709], ["O", 0.3312, 0.2979, 0.5451], ["O", 0.5368, 0.2633, 0.4805], ["O", 0.7172, 0.7961, 0.5823], ["O", 0.2712, 0.4294, 0.6978], ["O", 0.0667, 0.624, 0.2633], ["Ga", 0.476, 0.8551, 0.2838], ["Ga", 0.826, 0.3134, 0.7161], ["O", 0.381, 0.43, 0.4544], ["O", 0.2409, 0.241, 0.7729], ["O", 0.4906, 0.8842, 0.7783], ["O", 0.4366, 0.9757, 0.6747], ["Ta", 0.727, 0.8235, 0.655], ["Ga", 0.729, 0.1134, 0.4044], ["Ga", 0.6124, 0.5734, 0.8444], ["O", 0.9563, 0.0137, 0.7757], ["O", 0.9752, 0.2669, 0.7247], ["Ga", 0.5617, 0.2803, 0.3463], ["O", 0.8093, 0.0252, 0.6484], ["O", 0.3157, 0.0433, 0.4119], ["Ga", 0.3488, 0.4209, 0.3857], ["O", 0.9589, 0.9734, 0.4031], ["O", 0.0219, 0.5932, 0.6066], ["O", 0.1279, 0.1156, 0.3348], ["O", 0.1701, 0.9494, 0.7858], ["Ga", 0.7761, 0.8608, 0.4209], ["O", 0.8819, 0.5226, 0.8946], ["O", 0.6313, 0.2037, 0.3915], ["O", 0.0904, 0.2193, 0.4922], ["Ga", 0.2574, 0.9197, 0.6722], ["O", 0.6712, 0.7465, 0.8142], ["Ta", 0.632, 0.4606, 0.6718], ["O", 0.2091, 0.044, 0.6864], ["O", 0.2219, 0.1722, 0.2389], ["O", 0.8877, 0.28, 0.5651], ["Ga", 0.0716, 0.7619, 0.7705], ["Ga", 0.8303, 0.0578, 0.297], ["Ga", 0.9263, 0.2283, 0.505], ["O", 0.1625, 0.3374, 0.4], ["Ga", 0.5378, 0.0349, 0.7418], ["Ga", 0.7747, 0.1419, 0.609], ["Ta", 0.0533, 0.5749, 0.445], ["H", 0.6434, 0.1136, 0.2574], ["H", 0.2873, 0.2092, 0.2117], ["H", 0.7883, 0.2419, 0.2656], ["H", 0.4386, 0.9517, 0.2089], ["H", 0.6876, 0.7243, 0.9088], ["H", 0.268, 0.9943, 0.7893], ["H", 0.9771, 0.5658, 0.901], ["H", 0.2345, 0.5215, 0.8261]]}, "structure_after_r2scan": {"lattice_angstrom": [[11.46, 0.0, 0.0], [-5.73, 9.924, 0.0], [0.0, 0.0, 26.328]], "sites_fractional": [["Mo", 0.2106, 0.7619, 0.0717], ["Se", 0.8781, 0.4243, 0.0099], ["Se", 0.8761, 0.423, 0.1369], ["Mo", 0.3793, 0.0916, 0.0706], ["Se", 0.0423, 0.756, 0.0084], ["Se", 0.0446, 0.7606, 0.1357], ["Mo", 0.2125, 0.26, 0.0713], ["Se", 0.8756, 0.9234, 0.0089], ["Se", 0.8793, 0.9247, 0.1357], ["Mo", 0.3803, 0.5918, 0.0735], ["Se", 0.0437, 0.259, 0.0091], ["Se", 0.0455, 0.256, 0.1351], ["Mo", 0.5445, 0.9238, 0.0727], ["Se", 0.211, 0.5909, 0.011], ["Se", 0.2108, 0.5973, 0.1343], ["Mo", 0.5456, 0.4252, 0.0725], ["Se", 0.211, 0.0915, 0.008], ["Se", 0.2114, 0.0901, 0.1322], ["Mo", 0.7116, 0.757, 0.0731], ["Se", 0.3807, 0.4278, 0.0089], ["Se", 0.3786, 0.4233, 0.1358], ["Mo", 0.8785, 0.0907, 0.0724], ["Se", 0.5451, 0.7569, 0.0099], ["Se", 0.5466, 0.7591, 0.1366], ["Mo", 0.7115, 0.2578, 0.0729], ["Se", 0.3793, 0.9244, 0.0081], ["Se", 0.3776, 0.9265, 0.1346], ["Mo", 0.8789, 0.5908, 0.0735], ["Se", 0.5475, 0.2604, 0.0088], ["Se", 0.5429, 0.2566, 0.1352], ["Mo", 0.0429, 0.9232, 0.0711], ["Se", 0.7142, 0.5911, 0.0101], ["Se", 0.7115, 0.5905, 0.1366], ["Mo", 0.0425, 0.4229, 0.0735], ["Se", 0.7113, 0.091, 0.0096], ["Se", 0.712, 0.0904, 0.1358], ["O", 0.2166, 0.4362, 0.2271], ["Ga", 0.1626, 0.1167, 0.521], ["O", 0.7825, 0.2713, 0.6421], ["Ga", 0.9356, 0.6885, 0.6124], ["O", 0.1219, 0.6239, 0.3727], ["Ga", 0.3883, 0.5957, 0.6674], ["Ga", 0.7055, 0.3122, 0.4458], ["O", 0.8016, 0.4506, 0.5262], ["O", 0.1859, 0.4431, 0.7933], ["O", 0.0371, 0.4005, 0.4764], ["O", 0.1196, 0.7479, 0.6994], ["Ga", 0.3165, 0.684, 0.5109], ["Ga", 0.8247, 0.8063, 0.7771], ["O", 0.5041, 0.9856, 0.2396], ["O", 0.6874, 0.4831, 0.4348], ["Ga", 0.3147, 0.9556, 0.3506], ["Ga", 0.6881, 0.7521, 0.3047], ["O", 0.9083, 0.6907, 0.3432], ["O", 0.2938, 0.357, 0.3029], ["Ta", 0.7942, 0.5955, 0.4948], ["O", 0.7632, 0.1849, 0.4654], ["O", 0.7244, 0.8521, 0.7272], ["O", 0.273, 0.5025, 0.5262], ["O", 0.4096, 0.1105, 0.3083], ["Ga", 0.0913, 0.274, 0.6723], ["O", 0.385, 0.839, 0.3446], ["O", 0.6618, 0.9202, 0.4279], ["O", 0.948, 0.6552, 0.4535], ["O", 0.5372, 0.7802, 0.6487], ["Ga", 0.8541, 0.8813, 0.5354], ["O", 0.7817, 0.5178, 0.6271], ["O", 0.3609, 0.6827, 0.2573], ["O", 0.6796, 0.4193, 0.3256], ["Ga", 0.0419, 0.4607, 0.7725], ["O", 0.8048, 0.0108, 0.5181], ["O", 0.4295, 0.5348, 0.6062], ["O", 0.1322, 0.8525, 0.6069], ["O", 0.0009, 0.4702, 0.7053], ["Ga", 0.1386, 0.2692, 0.2578], ["Ga", 0.4653, 0.3646, 0.4904], ["Ga", 0.1087, 0.5985, 0.6618], ["Ga", 0.5418, 0.6357, 0.5515], ["O", 0.8594, 0.3693, 0.7883], ["Ga", 0.2013, 0.3974, 0.4652], ["O", 0.5011, 0.3256, 0.6264], ["Ga", 0.0499, 0.6761, 0.318], ["O", 0.8671, 0.8946, 0.2983], ["O", 0.1174, 0.287, 0.605], ["Ga", 0.8506, 0.5164, 0.8175], ["O", 0.6033, 0.5857, 0.9112], ["O", 0.0668, 0.6169, 0.8044], ["Ga", 0.6131, 0.9434, 0.5042], ["Ga", 0.1861, 0.5774, 0.231], ["O", 0.6565, 0.4392, 0.8177], ["O", 0.7768, 0.7637, 0.4789], ["Ga", 0.7424, 0.5592, 0.3687], ["O", 0.6879, 0.6943, 0.3719], ["Ga", 0.4613, 0.8722, 0.616], ["O", 0.9003, 0.7293, 0.5485], ["O", 0.0309, 0.0893, 0.6827], ["O", 0.9018, 0.8162, 0.6495], ["O", 0.5725, 0.6124, 0.2661], ["O", 0.4871, 0.388, 0.7322], ["Ga", 0.3947, 0.5402, 0.2789], ["Ga", 0.12, 0.0545, 0.7412], ["O", 0.6473, 0.893, 0.3011], ["O", 0.2607, 0.6032, 0.4413], ["O", 0.1456, 0.8667, 0.3198], ["O", 0.641, 0.6207, 0.6728], ["Ga", 0.5649, 0.3007, 0.7701], ["O", 0.385, 0.5783, 0.3506], ["O", 0.7101, 0.103, 0.7282], ["Ga", 0.2775, 0.3935, 0.577], ["Ga", 0.3995, 0.0567, 0.4669], ["Ga", 0.3096, 0.6723, 0.3773], ["Ga", 0.0361, 0.1378, 0.3926], ["O", 0.4156, 0.4617, 0.8247], ["O", 0.8904, 0.6907, 0.7759], ["O", 0.5051, 0.7493, 0.5153], ["O", 0.877, 0.4263, 0.4147], ["O", 0.245, 0.0084, 0.5126], ["Ga", 0.0001, 0.8959, 0.3414], ["O", 0.4685, 0.1201, 0.7702], ["Ga", 0.1969, 0.8403, 0.5422], ["O", 0.6886, 0.3561, 0.7165], ["O", 0.4116, 0.2893, 0.3672], ["Ga", 0.8512, 0.0544, 0.7201], ["O", 0.5942, 0.522, 0.5228], ["Ga", 0.8548, 0.404, 0.5891], ["O", 0.2828, 0.6655, 0.6517], ["O", 0.8714, 0.1217, 0.3658], ["Ga", 0.5562, 0.7626, 0.7669], ["Ga", 0.2923, 0.1835, 0.3137], ["Ga", 0.0586, 0.9838, 0.6336], ["O", 0.9614, 0.1761, 0.2583], ["O", 0.1539, 0.6938, 0.4994], ["O", 0.4408, 0.6046, 0.7356], ["O", 0.3316, 0.8079, 0.5661], ["O", 0.4675, 0.9481, 0.4776], ["O", 0.73, 0.155, 0.2829], ["O", 0.6035, 0.0008, 0.5765], ["Ta", 0.3394, 0.4043, 0.7603], ["O", 0.0243, 0.0079, 0.5659], ["O", 0.3158, 0.2788, 0.5369], ["O", 0.5244, 0.2435, 0.4767], ["O", 0.7058, 0.7751, 0.5793], ["O", 0.2558, 0.4122, 0.6938], ["O", 0.0595, 0.5996, 0.2599], ["Ga", 0.4771, 0.8514, 0.283], ["Ga", 0.8181, 0.2956, 0.714], ["O", 0.3771, 0.4235, 0.4476], ["O", 0.2268, 0.2201, 0.7674], ["O", 0.4826, 0.8644, 0.775], ["O", 0.4268, 0.9569, 0.6715], ["Ta", 0.7165, 0.8025, 0.6516], ["Ga", 0.7204, 0.0923, 0.4034], ["Ga", 0.5911, 0.5477, 0.8444], ["O", 0.9461, 0.9863, 0.7708], ["O", 0.9608, 0.2434, 0.7209], ["Ga", 0.5505, 0.2569, 0.3459], ["O", 0.7959, 0.0035, 0.6461], ["O", 0.2972, 0.0123, 0.4107], ["Ga", 0.3423, 0.4047, 0.3773], ["O", 0.9472, 0.9457, 0.4046], ["O", 0.013, 0.5734, 0.6028], ["O", 0.1185, 0.0929, 0.3394], ["O", 0.1662, 0.9357, 0.7813], ["Ga", 0.7623, 0.8374, 0.4187], ["O", 0.8724, 0.5673, 0.8835], ["O", 0.6224, 0.181, 0.3896], ["O", 0.0737, 0.1894, 0.4807], ["Ga", 0.2479, 0.902, 0.6666], ["O", 0.6613, 0.7203, 0.8116], ["Ta", 0.6212, 0.4401, 0.668], ["O", 0.2005, 0.0268, 0.681], ["O", 0.2163, 0.1547, 0.2449], ["O", 0.8802, 0.2608, 0.5619], ["Ga", 0.0737, 0.7507, 0.7662], ["Ga", 0.8338, 0.0473, 0.2987], ["Ga", 0.9176, 0.2093, 0.5013], ["O", 0.1567, 0.3232, 0.3958], ["Ga", 0.5265, 0.0149, 0.7386], ["Ga", 0.7653, 0.122, 0.6055], ["Ta", 0.0425, 0.5549, 0.4416], ["H", 0.6497, 0.1091, 0.2603], ["H", 0.2812, 0.1839, 0.2175], ["H", 0.7994, 0.2358, 0.2665], ["H", 0.4301, 0.0014, 0.2362], ["H", 0.6267, 0.6788, 0.9139], ["H", 0.2645, 0.9838, 0.7855], ["H", 0.9666, 0.6274, 0.8899], ["H", 0.2208, 0.489, 0.8252]]}, "definitions": "The barrier for holes is the channel's valence edge less the insulator's, and that for electrons is the insulator's conduction edge less the channel's. By our own rule, the glass's valence edge passes over one filled level for every 20 anions, which in oxides usually puts it 0.2 to 0.7 eV under the highest, and with nitrogen can put it further. Its conduction edge passes over up to as many empty levels that are spread over fewer than ten atoms.", "run_times": ["r²SCAN and HSE06 on the channel in our DFT code, 2 runs (3 to 12 atoms): 10 to 58 s each on 16 vCPUs (AMD EPYC).", "melt, quench and vibrations of the glass with PET-MAD, 6 runs (120 atoms): 2,611 to 5,065 s each on 4 vCPUs (AMD EPYC).", "r²SCAN relaxation of the glass in our DFT code, 6 runs (120 atoms): 136 to 478 s each on 16 vCPUs (AMD EPYC, Intel Xeon).", "levels of the glass in our DFT code, once with HSE06 and twice with dielectric-dependent PBE0, 6 runs (120 atoms): 366 to 683 s each on 16 vCPUs (AMD EPYC).", "melt and quench of the film with PET-MAD, 16 runs (152 atoms): 1,790 to 2,991 s each on 4 vCPUs (AMD EPYC).", "relaxation of the sheet on the film with PET-MAD and D3, 16 runs (188 atoms): 511 to 848 s each on 4 vCPUs (AMD EPYC).", "r²SCAN+rVV10 relaxation of the stack in our DFT code, 16 runs (188 atoms): 92 to 250 s each on 16 vCPUs (AMD EPYC, Intel Xeon)."]}